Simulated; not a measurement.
{"step": "CNC* → CN* + C*", "face": "Co(0001)", "about": "Part of a network of reactions for the thermal atomic layer deposition of Co on itself. The slab was cut from the crystal at rev-vdW-DF2's lattice (a = 2.478, c = 4.003 Å), and is 6.0 Å thick, with its lowest 50% of atoms held. It's a magnet in rev-vdW-DF2, with up to 1.7 μB on an atom, and the learned potentials that proposed its structures take no spin. In rev-vdW-DF2's tests of this slab with Cl, CO and an adatom, a finer k-mesh than the energies' moved an energy of adsorption by up to 0.02 eV (1.2%), a wider cell (where the site was the same) by 0.01 eV (0.7%), and more held layers by 0.02 eV (0.9%), where the percentages are of those energies' mean size. r²SCAN+rVV10 makes the clean slab a stronger magnet than rev-vdW-DF2 does (1.80 μB an atom against 1.67), and can stand apart on it: counted from CH₄ and H₂, it puts a C atom 0.67 eV higher, against at most 0.13 on the pure metals without spin.", "method": "Plane-wave PAW DFT in our DFT code. rev-vdW-DF2 made the structures and vibrations, from starts that learned potentials proposed, and r²SCAN+rVV10, optB88-vdW and RPBE are single points on those structures. optB88-vdW is close kin to rev-vdW-DF2, so their agreement shows little, and RPBE has no dispersion, so it binds large fragments too weakly. A star marks what is adsorbed. Each fragment is alone in its cell on a clean face, where a film that grows is crowded and rough. Energies are electronic, with no zero-point energy unless they say so. The slab is Co64, with its lowest 32 atoms held, in a cell of 0.85 nm² by 20 Å, with a dipole correction. Its k-mesh is 2×2 shifted for structures and 3×3 shifted for energies, which are extrapolated from a Gaussian smearing of 0.2 eV. Each energy had a search for lower electronic states. rev-vdW-DF2's also tested for a magnet, and the other methods have spin only where it found one. Wavenumbers are with the slab held still, so by the reduced mass the stretch of a bond to one of its atoms is too low, by up to about half where that atom is much the lighter. Reactants and products are each at their lowest found, and apart, from runs that aren't among those timed here. Atoms count as bonded within 1.22 times the sum of their covalent radii plus 0.1 Å, and hollows of different stacking aren't told apart.", "search": "The learned potential PET-MAD began 18 scans and 40 guesses with the bonds half made, and refined the lowest, which it also tried at 24 other places. Another learned potential climbed from 32 copies of the lowest tops. DFT tried 3 of the lowest paths, and a lower one may exist. Moves between sites and conformers are taken to be faster than the step. One calculator jumped between all these structures, which is the likely cause of any warning on its trajectory's energy.", "known_errors": ["Against 15 barriers of small molecules on Ru, Rh, Ir and NiAl, derived from measurements (three are those of functionals that match molecular beams, one of them RPBE), the mean absolute error was 0.41 eV (46% of the mean size) in rev-vdW-DF2, 0.50 (55%) in r²SCAN+rVV10, 0.35 (39%) in optB88-vdW and 0.16 (18%) in RPBE. On average rev-vdW-DF2 put the 7 from the gas 0.56 eV (77%) too low, the 5 splittings on the surface 0.29 eV (31%) too low and the 3 recombinations 0.28 eV (22%) too high. In rev-vdW-DF2, 29 differences between them of over 0.2 eV (0.87 on average) were 58% off, and 86% had the right sign. So rev-vdW-DF2 missed our pass mark (0.2 eV and 25%, with differences under 50% off and 85% right in sign). RPBE met it. Trends between faces are barely tested. No measured case had a halogen, a precursor or a large ligand, or was on Mo or a silicide.", "No measured case had B, Si, P, a bare cluster or a C–C scission, and the error in an energy of formation grows with each atom.", "A random 162 steps were searched again on PET-MAD alone, about three times as hard and from another seed. In rev-vdW-DF2 its top was over 0.1 eV lower (about 14% of a typical barrier) in 24, and that much higher in 11. Only 10 of the lower ones were converged saddles that lead to the products, and those were at most 0.5 eV lower.", "As a test of the program alone, VASP made r²SCAN+rVV10 single points on the same structures for 1099 steps of smaller fragments without spin. Its barriers differed from our DFT code's by a mean 0.004 eV (0.6% of their mean size), and by at most 0.03."], "outcome": "The top is a saddle that was converged on DFT's forces, with a negative curvature along its mode. DFT relaxations from its two sides gave the structures before and after it. Those could stop at 0.05 eV/Å, so either may be a shelf and no true minimum.", "top_above_the_reactants_eV": {"rev-vdW-DF2": 0.5, "r²SCAN+rVV10": 0.47, "optB88-vdW": 0.46, "RPBE": 0.48, "range": "0.04 eV, 8% of their mean size (0.04 eV without RPBE)"}, "reaction_energy_eV": {"rev-vdW-DF2": -0.65, "r²SCAN+rVV10": -0.75, "optB88-vdW": -0.69, "RPBE": -0.54, "range": "0.21 eV, 32% of their mean size (0.10 eV without RPBE)", "signs": "agree"}, "rates": {"about": "By transition-state theory, at kT/h over the highest in free energy of the top and the two sides, with no tunnelling, diffusion or count of equivalent paths. Where two fragments meet, a constant is per site, and is to be multiplied by both coverages. The adsorbate's atoms vibrate harmonically on a rigid slab, with imaginary modes and those under 50 cm⁻¹ raised to that, which understates the entropy of what is loosely bound.", "°C": [200, 300, 400], "forward": {"rev-vdW-DF2_zero_point_change_to_the_top_eV": -0.04, "rev-vdW-DF2_prefactor_over_the_top_at_300_°C_per_s": "2.2e+13", "log10_rate_constant_per_s": {"rev-vdW-DF2": [8.4, 9.4, 10.0], "r²SCAN+rVV10": [8.7, 9.6, 10.2], "optB88-vdW": [8.9, 9.7, 10.3], "RPBE": [8.6, 9.5, 10.1], "range": [0.5, 0.3, 0.3], "range_without_RPBE": [0.5, 0.3, 0.3]}}, "backward": {"rev-vdW-DF2_zero_point_change_to_the_top_eV": -0.03, "rev-vdW-DF2_prefactor_over_the_top_at_300_°C_per_s": "1.5e+13", "log10_rate_constant_per_s": {"rev-vdW-DF2": [1.2, 3.3, 4.8], "r²SCAN+rVV10": [0.5, 2.8, 4.4], "optB88-vdW": [1.2, 3.4, 4.9], "RPBE": [2.6, 4.5, 5.8], "range": [2.1, 1.7, 1.4], "range_without_RPBE": [0.7, 0.6, 0.5]}}}, "in_rev-vdW-DF2": {"apart": {"CNC*": "C to 3 Co (×2); N to 1 Co", "C*": "C to 3 Co", "CN*": "C to 3 Co; N to 3 Co"}, "along_the_path": {"before": {"eV_against_the_top_on_the_structures_mesh": -0.53, "parting_N2–C3_Å": 1.36, "bonded": "C to 3 Co (×2); N to 1 Co"}, "top": {"eV_against_the_top_on_the_structures_mesh": 0.0, "parting_N2–C3_Å": 1.82, "bonded": "C to 3 Co (×2); N to 1 Co"}, "after": {"eV_against_the_top_on_the_structures_mesh": -1.07, "parting_N2–C3_Å": 4.29, "bonded": "C to 3 Co (×2); N to 3 Co"}}, "at_the_top": {"bonds_to_the_slab_Å": {"C1–Co(s)": [1.85, 2.02, 2.17], "N2–Co(s)": [2.19], "C3–Co(s)": [1.78, 1.81, 1.84]}, "own_bonds_Å": {"C1–N2": 1.24, "N2–C3": 1.82}, "bader_charge_e": -1.1, "bader_charges_e": {"C1": 0.32, "N2": -0.98, "C3": -0.43}, "work_function_eV": {"clean": 5.21, "with_it": 5.49}, "d_band_centre_of_the_bonded_atoms_when_clean_eV": -1.39, "moment_of_the_cell_μB": {"clean": 106.89, "with_it": 104.26}, "largest_move_of_a_slab_atom_Å": 0.11, "wavenumbers_cm-1": "367i 126 211 339 383 446 493 531 1564", "structure_Å": "C1 0.00 0.00 1.41; N2 0.59 0.86 2.08; C3 1.53 2.06 1.07; Co(s) -1.03 -0.78 0.08; Co(s) 1.49 -0.78 0.04; Co(s) 0.16 1.44 0.00; Co(s) 2.80 1.37 0.03; Co(s) 1.47 3.59 0.09"}}, "run_times": ["a search for a fragment's poses with the learned potential PET-MAD (67 atoms): 271 s on 16 vCPUs (Intel Xeon).", "a search for a step's saddles with the learned potential PET-MAD (67 atoms): 342 s on 16 vCPUs (AMD EPYC).", "rev-vdW-DF2 search for a saddle and its ends in our DFT code, with the learned potential PET-MAD choosing the steps, 2 runs (67 atoms): 1,454 to 2,817 s each on 16 vCPUs (Intel Xeon).", "rev-vdW-DF2 relaxation of a slab in our DFT code (64 atoms): 82 s on 16 vCPUs (Intel Xeon).", "rev-vdW-DF2 single point on a slab in our DFT code, with a search for lower electronic states, 3 runs (64 to 67 atoms): 156 to 186 s each on 16 vCPUs (AMD EPYC, Intel Xeon).", "r²SCAN+rVV10 single point on a slab in our DFT code, with a search for lower electronic states, 2 runs (64 to 67 atoms): 273 to 353 s each on 16 vCPUs (AMD EPYC).", "optB88-vdW single point on a slab in our DFT code, with a search for lower electronic states, 2 runs (64 to 67 atoms): 120 to 160 s each on 16 vCPUs (AMD EPYC).", "RPBE single point on a slab in our DFT code, with a search for lower electronic states, 2 runs (64 to 67 atoms): 286 to 438 s each on 16 vCPUs (Intel Xeon).", "searches for saddles and their ends with a learned potential, and not DFT (67 atoms): 15 s on one shared H100.", "rev-vdW-DF2 force constants of an adsorbate by finite differences in our DFT code (67 atoms): 438 s on 16 vCPUs (AMD EPYC)."]}